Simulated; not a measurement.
{"formula": "GdMn2O5", "space_group": "Pbam", "property": "phonon spectrum", "method": {"name": "harmonic phonons by finite displacements in r²SCAN+U", "program": "The DFT code for the forces and phonopy 4.13 for the interpolation, with our own scripts for the force constants and sums", "known_error": "In our tests of r²SCAN on magnetic insulators, mostly with a U, the highest optical frequency at Γ, without any longitudinal shift, was typically 1% from the measured one and at worst 35% (17 crystals), and the entropy, which lacks the spins' part, up to 22% too low (4)."}, "notes": ["The force constants are from frozen waves at 8 distinct wavevectors, on a superlattice that is at least 11 Å across.", "Its magnetic state has less symmetry than its space group, as has any distortion that comes with it, which can split modes, and where it makes two kinds of one named point, the softer is listed.", "The LO–TO splitting is from Born charges and ε∞ found by perturbation theory with PBEsol+U, on the crystal as relaxed in PBEsol+U, with a U of 3.9 eV on Mn, so the longitudinal modes and the highest frequency are less sure than the rest.", "The optical frequencies at Γ are without the shift of the longitudinal modes.", "The sums over the modes are given whether or not the crystal survives to each temperature, and leave out anharmonicity, thermal expansion and the spins' part.", "An instability between the calculated wavevectors could be missed, as could a weak one to a uniform strain.", "The Debye temperature is that of a Debye spectrum with the same mean frequency, and can lie far from the usual one, which rests on the sound waves.", "The dispersion's lines are in the reciprocal axes of the conventional cell, and run from Γ up to the wave that doubles the primitive cell. A point with * is interpolated, which is least sure for the lowest branches, and can make a real mode imaginary. At ζ = 0 the longitudinal modes have their shift for that direction. Only the lowest and the highest modes are listed, and … stands for the rest.", "Wavevectors q are in the reciprocal axes of the conventional cell.", "The remaining notes are on the crystal's structure and ground state.", "In our tests on oxides, the gap in r²SCAN with a U missed measured ones by 0.5 eV on average, and was about as often too wide as too narrow.", "r²SCAN+U can choose the wrong magnetic order, or give one to a crystal that really has none."], "structure": {"cell": {"a": 7.352, "b": 8.552, "c": 5.701}, "sites": [["Gd", "4g", 0.1388, 0.3281, 0], ["Mn", "4e", 0, 0, 0.2558], ["Mn", "4h", 0.0881, 0.6501, 0.5], ["O", "4f", 0, 0.5, 0.2741], ["O", "4g", 0.1605, 0.0542, 0], ["O", "4h", 0.1513, 0.0657, 0.5], ["O", "8i", 0.1029, 0.7943, 0.2454]], "relaxed_in": "r²SCAN+U (U = 1.7 eV on Mn)", "starting_structure": "a measured one from the Crystallography Open Database"}, "values": {"has_imaginary_modes": false, "highest_frequency_cm-1": 714, "optical_frequencies_at_gamma_cm-1": [100, 106, 109, 110, 110, 114, 139, 143, 152, 153, 153, 161, 165, 166, 178, 200, 211, 216, 218, 219, 222, 228, 240, 240, 246, 249, 254, 255, 264, 278, 292, 303, 304, 304, 312, 324, 327, 329, 338, 346, 351, 355, 357, 364, 385, 396, 421, 431, 433, 433, 435, 440, 448, 451, 455, 458, 460, 463, 470, 482, 485, 485, 490, 492, 494, 498, 513, 514, 522, 525, 532, 532, 541, 546, 556, 558, 562, 563, 573, 582, 599, 605, 621, 624, 628, 628, 633, 633, 662, 679, 679, 693, 703], "highest_longitudinal_frequency_at_gamma_cm-1": 708, "frequencies_at_zone_boundary_cm-1": {"q = (0, 1/2, 0)": [63, 63, 72, 72, 113, 114, 119, 120, 128, 128, 140, 140, 144, 145, 157, 158, 178, 179, 189, 190, 219, 219, 223, 223, 229, 230, 247, 249, 261, 263, 263, 264, 285, 285, 292, 292, 309, 309, 327, 328, 337, 337, 342, 342, 355, 355, 379, 381, 412, 414, 430, 432, 432, 432, 434, 434, 458, 458, 460, 461, 474, 474, 478, 479, 496, 496, 499, 505, 520, 521, 526, 526, 536, 538, 542, 545, 550, 551, 558, 560, 567, 567, 606, 606, 613, 614, 624, 625, 635, 637, 660, 666, 687, 690, 708, 709], "q = (1/2, 0, 0)": [73, 73, 73, 73, 106, 106, 115, 115, 121, 121, 144, 144, 157, 157, 163, 163, 176, 176, 197, 197, 213, 213, 218, 218, 236, 236, 241, 241, 257, 257, 263, 263, 290, 290, 297, 297, 312, 312, 330, 330, 335, 335, 349, 349, 360, 360, 382, 382, 422, 422, 434, 434, 434, 434, 444, 444, 453, 453, 462, 462, 466, 466, 478, 478, 490, 490, 493, 493, 514, 514, 518, 518, 526, 526, 533, 533, 555, 555, 563, 563, 575, 575, 591, 591, 619, 619, 630, 630, 632, 632, 655, 655, 676, 676, 705, 705], "q = (0, 0, 1/2)": [83, 96, 102, 107, 115, 117, 122, 123, 127, 134, 139, 144, 152, 156, 157, 167, 186, 202, 205, 206, 214, 215, 225, 227, 230, 240, 242, 248, 251, 261, 277, 291, 291, 292, 298, 301, 308, 313, 320, 321, 321, 339, 344, 344, 348, 357, 377, 380, 382, 396, 409, 423, 448, 451, 455, 456, 459, 461, 462, 468, 471, 473, 476, 479, 491, 496, 505, 513, 516, 518, 521, 522, 522, 533, 542, 544, 559, 570, 581, 583, 584, 588, 590, 595, 609, 611, 616, 622, 634, 646, 660, 663, 667, 676, 690, 714], "q = (1/2, 1/2, 0)": [87, 87, 94, 94, 97, 97, 98, 98, 142, 142, 149, 149, 150, 150, 168, 168, 169, 169, 193, 193, 202, 202, 216, 216, 235, 235, 255, 255, 257, 257, 261, 261, 290, 290, 297, 297, 304, 304, 330, 330, 336, 336, 337, 337, 361, 361, 389, 389, 410, 410, 431, 431, 432, 432, 434, 434, 456, 456, 460, 460, 474, 474, 488, 488, 493, 493, 497, 497, 516, 516, 524, 524, 541, 541, 543, 543, 552, 552, 562, 562, 580, 580, 591, 591, 606, 606, 630, 630, 636, 636, 651, 651, 679, 679, 709, 709], "q = (0, 1/2, 1/2)": [96, 96, 105, 106, 119, 119, 120, 120, 126, 126, 144, 144, 150, 151, 168, 173, 182, 184, 198, 198, 213, 213, 223, 224, 245, 245, 252, 254, 255, 257, 289, 289, 296, 298, 300, 300, 311, 311, 322, 322, 324, 324, 337, 338, 356, 357, 368, 371, 387, 387, 421, 424, 452, 452, 456, 456, 457, 458, 471, 474, 474, 474, 479, 479, 485, 485, 509, 511, 522, 523, 524, 525, 528, 529, 551, 553, 553, 553, 577, 582, 586, 586, 591, 592, 594, 597, 633, 634, 636, 650, 655, 658, 682, 688, 689, 692], "q = (1/2, 0, 1/2)": [100, 100, 106, 106, 107, 107, 109, 109, 120, 120, 138, 138, 158, 158, 184, 184, 192, 192, 199, 199, 213, 213, 230, 230, 232, 232, 243, 243, 263, 263, 284, 284, 289, 289, 298, 298, 304, 304, 328, 328, 329, 329, 347, 347, 364, 364, 365, 365, 388, 388, 415, 415, 451, 451, 456, 456, 457, 457, 465, 465, 473, 473, 484, 484, 491, 491, 493, 493, 519, 519, 525, 525, 540, 540, 541, 541, 553, 553, 574, 574, 591, 591, 601, 601, 606, 606, 626, 626, 639, 639, 660, 660, 681, 681, 682, 682], "q = (1/2, 1/2, 1/2)": [100, 100, 102, 102, 109, 109, 110, 110, 134, 134, 136, 136, 161, 161, 168, 168, 193, 193, 197, 197, 202, 202, 231, 231, 243, 243, 252, 252, 259, 259, 282, 282, 300, 300, 305, 305, 308, 308, 316, 316, 339, 339, 340, 340, 350, 350, 364, 364, 390, 390, 420, 420, 454, 454, 455, 455, 459, 459, 469, 469, 478, 478, 481, 481, 484, 484, 494, 494, 525, 525, 525, 525, 527, 527, 553, 553, 564, 564, 578, 578, 584, 584, 592, 592, 600, 600, 640, 640, 646, 646, 656, 656, 676, 676, 680, 680]}, "dispersion_cm-1": {"(ζ, 0, 0)": {"ζ = 0": [0, 0, 0, 100, 106, 109, 110, 111, 114, 139, 143, 152, 153, 158, 165, 166, 173, "…", 662, 679, 680, 693, 708], "ζ = 1/4*": [39, 39, 62, 98, 98, 105, 109, 112, 117, 139, 148, 149, 150, 161, 164, "…", 660, 676, 679, 699, 708], "ζ = 1/2": [73, 73, 73, 73, 106, 106, 115, 115, 121, 121, 144, 144, 157, 157, 163, 163, 176, 176, 197, 197, 213, 213, 218, 218, 236, 236, 241, 241, 257, 257, "…", 630, 630, 632, 632, 655, 655, 676, 676, 705, 705]}, "(0, ζ, 0)": {"ζ = 0": [0, 0, 0, 100, 106, 109, 110, 110, 114, 139, 143, 152, 153, 153, 161, 166, 173, "…", 677, 679, 685, 695, 703], "ζ = 1/4*": [33, 38, 71, 88, 98, 111, 114, 114, 117, 137, 142, 143, 147, 156, 162, 163, "…", 669, 685, 688, 699, 708], "ζ = 1/2": [63, 63, 72, 73, 113, 114, 119, 120, 128, 128, 140, 140, 144, 145, 157, "…", 666, 687, 690, 708, 709]}, "(0, 0, ζ)": {"ζ = 0": [0, 0, 0, 100, 106, 109, 110, 110, 114, 139, 143, 153, 153, 158, 161, 165, 166, "…", 679, 679, 688, 693, 703], "ζ = 1/4*": [51, 56, 100, 103, 107, 111, 113, 113, 114, 147, 147, 152, 153, 155, 165, "…", 670, 672, 684, 694, 703], "ζ = 1/2": [83, 96, 102, 107, 115, 117, 122, 123, 127, 134, 139, 144, 152, 156, 157, "…", 663, 667, 676, 690, 714]}}, "density_of_states": {"bin_width_cm-1": 40, "percent_of_modes": [0, 1, 7, 6, 6, 8, 6, 7, 7, 4, 4, 10, 8, 8, 6, 5, 5, 3]}, "mean_frequency_cm-1": 383, "mean_frequency_by_element_cm-1": {"Gd": 138, "Mn": 319, "O": 457}, "debye_temperature_of_the_mean_frequency_K": 734, "widest_gap_cm-1": 0, "zero_point_energy_meV_per_atom": 71.1, "vibrational_free_energy_meV_per_atom": {"50 K": 71, "100 K": 70, "200 K": 63, "298 K": 49, "600 K": -29, "1000 K": -187}, "vibrational_entropy_J_per_K_mol_atoms": {"50 K": 0.8, "100 K": 3.5, "200 K": 10.4, "298 K": 16.9, "600 K": 31.7, "1000 K": 43.8}, "isochoric_heat_capacity_J_per_K_mol_atoms": {"50 K": 2.0, "100 K": 6.3, "200 K": 14.1, "298 K": 18.5, "600 K": 23.0, "1000 K": 24.2}, "isochoric_specific_heat_at_298_K_J_per_g_K": 0.426, "mean_on_site_force_constant_N_per_m": {"Gd": 210, "Mn": 400, "O": 217}, "rms_displacement_along_one_axis_at_298_K_Å": {"Gd": 0.061, "Mn": 0.057, "O": 0.071}, "rms_displacement_along_one_axis_at_0_K_Å": {"Gd": 0.03, "Mn": 0.035, "O": 0.052}, "rms_displacement_by_axis_at_298_K_Å": {"Gd": {"a": 0.063, "b": 0.056, "c": 0.063}, "Mn": {"a": 0.063, "b": 0.055, "c": 0.052}, "O": {"a": 0.078, "b": 0.071, "c": 0.065}}}, "ground_state": {"method": "r²SCAN+U", "program": "dft", "energy_above_hull_meV_per_atom": 0, "magnetic_order": "antiferromagnetic"}, "notes_on_the_results": {"notes": ["The zone's boundary is listed only where a wave doubles the cell. The softest mode there has 53% of its kinetic energy on Gd, 26% on Mn and 21% on O, and moves the atoms mostly along a. Gd moves furthest.", "The spectrum has no gap wider than 6 cm⁻¹.", "The forces are those of its calculated antiferromagnetic order at 0 K."]}, "run_times": {"this_property": ["r²SCAN+U single point, 240 runs (spin-polarised): from 1.9 min (64 atoms, 48 k-points) to 21 min (128 atoms, 24 k-points) on 16 vCPUs, summing to 28 h.", "PBEsol+U single point, 2 runs (64 atoms, 12 k-points, spin-polarised): 60 to 78 s each on 4 vCPUs.", "PBEsol+U single point (64 atoms, 64 k-points, spin-polarised): 67 s on 16 vCPUs (AMD EPYC).", "PBEsol+U search for the lowest filling of the orbitals (64 atoms, 6 k-points, spin-polarised, light settings): 2.3 min on 4 vCPUs (AMD EPYC).", "PBEsol+U relaxation (64 atoms, 12 k-points, spin-polarised, 6 steps): 41 s on 16 vCPUs (AMD EPYC).", "PBEsol+U single point with band energies, 2 runs (64 atoms, 64 k-points, spin-polarised): 1.8 min (bands at 23 k-points) and 2.1 min (bands at 33 k-points) on 16 vCPUs.", "PBEsol+U DFPT permittivity and Born charges with their ground state (64 atoms, 24 k-points, further k-points of its own for the field's response, spin-polarised): 2.4 min on 16 vCPUs (AMD EPYC).", "phonopy, phonon spectrum and thermal properties from given force constants (32 atoms): 13 s on 4 vCPUs (Intel Xeon).", "phonopy, phonon density of states from given force constants (32 atoms): 3 s on 4 vCPUs (Intel Xeon).", "phonopy, phonon dispersion from given force constants (32 atoms): 2 s on 4 vCPUs (Intel Xeon).", "Together these used 448 vCPU-hours."]}}